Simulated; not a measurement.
{"formula": "Sc2CuAl", "space_group": "Fm-3m", "property": "optical response and colour of a metal", "method": {"name": "r²SCAN", "program": "dft", "known_error": "In our tests on 21 metals, its reflectance near 633 nm missed the measured one by 4 percentage points in the median, but by 19 to 28 in copper, TiN and AuAl₂, and in an earlier test by 38 in VN."}, "notes": ["The spectrum is that of independent particles, without local fields or spin–orbit coupling. The free electrons' damping isn't calculated, but taken as 0.1 eV. The transitions between bands are smeared by 0.1 eV, and their lifetimes, which would smooth peaks and dips, are left out.", "A reflectance is a flat surface's at normal incidence, and the colour is that of its mirror reflection in daylight. They and ε are means over polarisations. The film is free-standing and has that mean ε, and the sunlight is AM1.5G. The sphere is far smaller than the wavelength, and a value for a range is a mean over photon energy.", "r²SCAN puts the filled d bands of Cu too high, so any transitions from them begin too low, in a true metal by some tenths of an eV.", "The lowest plasmon is taken as the first energy at which ε₁ rises through zero with an ε₂ under 2, or under 5 if that zero is sharp. The strongest peak of energy loss can lie far higher. Over 8 eV ε₁ often grazes zero, so the plasmon can be many eV wide, and another zero could have counted. Its energy hasn't been tested against measurement."], "caution": "The crystal's structure or ground state is in some doubt; see the notes after the results.", "structure": {"cell": {"a": 6.66}, "sites": [["Sc", "8c", 0.25, 0.25, 0.25], ["Cu", "4a", 0, 0, 0], ["Al", "4b", 0.5, 0.5, 0.5]], "relaxed_in": "r²SCAN", "starting_structure": "a calculated one from the Materials Project"}, "values": {"unscreened_plasma_energy_of_free_electrons_eV": 3.67, "lowest_plasmon_eV": 13.76, "interband_onset_eV": null, "reflectance_percent": {"450 nm": 42, "550 nm": 47, "633 nm": 49, "650 nm": 49}, "permittivity_at_633_nm": {"ε1": 1.1, "ε2": 16}, "interband_ε2": {"0.5 eV": 46, "0.75 eV": 9.9, "1 eV": 9.1, "1.25 eV": 15, "1.5 eV": 21, "2 eV": 16, "3 eV": 11, "5 eV": 8.9}, "colour_CIELAB": {"L*": 74, "a*": 0, "b*": 5, "C*": 5}, "sunlight_absorbed_by_an_opaque_piece_percent": 49, "daylight_through_a_10_nm_film_percent": 31, "absorption_of_a_small_sphere_in_water_um2_per_um3": {"400 to 700 nm": 18, "700 to 1350 nm": 7.3}, "mean_interband_ε2_from_800_to_2500_nm": 16}, "ground_state": {"method": "r²SCAN", "program": "dft", "energy_above_hull_meV_per_atom": 43, "magnetic_order": "none"}, "notes_on_the_results": {"notes": ["The mean ε₁ first rises through zero at 1.02 eV, but with an ε₂ of 11 that is too damped to count as a plasmon. The lowest zero that is sharp, or has little loss, is the plasmon at 13.76 eV.", "Up to 8 eV, the mean ε₂ of the transitions between bands has local peaks of 21 at 1.6 eV and 11 at 6.2 eV. It is already over 1 at 0.3 eV, the lowest energy that is looked at, so no onset is given. A clear window, in which it stays under 1 just above the plasmon, is looked for only where the plasmon lies under 5 eV.", "Between 0.5 and 5 eV, a small sphere of it in water absorbs with its most prominent peak at 0.97 eV, where its cross-section for each volume is 10 μm² per μm³ and ε is −3.1 + 10i. By 5 eV that cross-section has risen further, to 58. The sphere's plasmon needs ε₁ near −3.5 and a small ε₂.", "The remaining notes are on the crystal's structure and ground state.", "Another structure of this formula, one from Alexandria in space group P4/mmm, lies 30 meV per atom below the crystal."]}, "run_times": {"this_property": ["r²SCAN single point with independent-particle optics (4 atoms, 9×9×9 k-mesh, 56 bands, k·p interpolation between the k-points): 17 s on 4 vCPUs (Intel Xeon)."]}}